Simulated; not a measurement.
{"formula": "RbBaCuCl4", "space_group": "P2_1/m", "property": "electric field gradients and quadrupole couplings", "method": {"name": "r²SCAN+rVV10", "program": "dft", "known_error": "In our tests on 74 crystals, 83 quadrupole couplings of various elements lay typically 10% from the measured ones, and within 25% four times in five, though small ones can be far off."}, "notes": ["The gradients are for atoms at rest. Vzz is the tensor's principal value of largest size. A coupling is the size of eQVzz/h, for the isotope's tabulated quadrupole moment Q (Stone, IAEA, INDC(NDS)-0833, 2021). A site's number counts its element's sites in the structure's order.", "The remaining notes are on the crystal's structure and ground state.", "r²SCAN binds monovalent Cu in halides too weakly against divalent Cu and the metal, by 0.3 to 0.5 eV for each Cu atom in our tests against measurement. So it makes the real CuCl, CuBr and CuI unstable, and halides with less Cu too stable.", "r²SCAN+rVV10 puts Cu's and Ag's filled d levels too high, so such a compound's gap is typically 1 to 2 eV too narrow, and can close."], "caution": "Some of these results are doubtful; see the notes after them.", "values": {"sites": {"Rb": {"Vzz_1e21_V_per_m2": -1.23, "asymmetry": 0.86, "isotope": "87Rb", "quadrupole_coupling_size_MHz": 3.98, "highest_NQR_line_MHz": 2.23}, "Ba": {"Vzz_1e21_V_per_m2": -6.94, "asymmetry": 0.99, "isotope": "137Ba", "quadrupole_coupling_size_MHz": 39.6, "highest_NQR_line_MHz": 22.8}, "Cu": {"Vzz_1e21_V_per_m2": -1.39, "asymmetry": 0.51, "Vzz_axis": "towards a neighbouring Cl", "isotope": "63Cu", "quadrupole_coupling_size_MHz": 7.39, "highest_NQR_line_MHz": 3.85}, "Cl1": {"Vzz_1e21_V_per_m2": 5.38, "asymmetry": 0.33, "isotope": "35Cl", "quadrupole_coupling_size_MHz": 10.6, "highest_NQR_line_MHz": 5.41}, "Cl2": {"Vzz_1e21_V_per_m2": 7.7, "asymmetry": 0.02, "isotope": "35Cl", "quadrupole_coupling_size_MHz": 15.2, "highest_NQR_line_MHz": 7.61}, "Cl3": {"Vzz_1e21_V_per_m2": 3.37, "asymmetry": 0.36, "isotope": "35Cl", "quadrupole_coupling_size_MHz": 6.66, "highest_NQR_line_MHz": 3.4}}}, "structure": {"cell": {"a": 6.705, "b": 6.836, "c": 9.022, "beta": 109.51}, "sites": [["Rb", "2e", 0.2368, 0.25, 0.4337], ["Ba", "2e", 0.2663, 0.25, 0.946], ["Cu", "2e", 0.72, 0.25, 0.8034], ["Cl", "2e", 0.8926, 0.25, 0.0725], ["Cl", "2e", 0.9003, 0.25, 0.6333], ["Cl", "4f", 0.4797, 0.5071, 0.7587]], "relaxed_in": "r²SCAN+rVV10", "starting_structure": "a calculated one from the Alexandria database"}, "ground_state": {"method": "r²SCAN+rVV10", "program": "dft", "energy_above_hull_meV_per_atom": 29, "magnetic_order": "none"}, "notes_on_the_results": {"notes": ["By Löwdin's projections, Cu's d orbitals hold 9.87 electrons, and dxy + dx²−y² − (dxz + dyz)/2 − dz² is +0.03, with z along the axis of Vzz. These counts move charge from anions to cations, so they compare only between sites with like neighbours, and to about 0.03 electron. A positive imbalance makes Vzz more positive, but uneven p orbitals, which aren't counted, often outweigh it.", "Where the asymmetry is near 1, Vzz's sign and axis say little."]}, "run_times": {"this_property": ["r²SCAN+rVV10 single point with electric field gradients (14 atoms, 96 k-points): 12 s on 16 vCPUs (Intel Xeon).", "r²SCAN+rVV10 single point (14 atoms, 96 k-points): 17 s on 16 vCPUs (Intel Xeon).", "Together these used 7.7 vCPU-minutes."]}}